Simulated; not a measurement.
{"formula": "KIO4", "space_group": "I4_1/a", "property": "Seebeck coefficient against doping and temperature", "of": {"carriers": "holes"}, "method": {"name": "Boltzmann equation at a constant relaxation time, on HSE06's bands with spin–orbit coupling, as our own script fitted them to its levels and r²SCAN's", "program": "The DFT code and BoltzTraP2 26.3.1", "known_error": "In our only tests with gaps over 1 eV in r²SCAN, on three oxides and TiCoSb, whose gaps reach 2.2 eV, it fell short of all 14 measured coefficients, typically by a third."}, "notes": ["BoltzTraP2 interpolated the bands from 61 k-points that symmetry leaves distinct, and misses further points near the edges by about 3 meV.", "Each mass is that of one parabolic band with as many holes and the same conductivity or Seebeck coefficient.", "The values without an axis are for grains of all orientations side by side.", "While one sign of carrier conducts, the coefficient depends on how the relaxation time changes with energy, and not on its length. The second set of values has scattering in proportion to the density of states, which in doped crystals missed measurements by more, nearly always falling short, and sometimes had the wrong sign.", "Doping only moves the Fermi level in the static crystal's bands, which is crude at 10²¹ per cm³. Phonon drag and polarons are left out, and whether the crystal can be so doped or so heated isn't calculated.", "The remaining notes are on the crystal's structure and ground state.", "The gap in r²SCAN is typically 20 to 30% too narrow, by our tests."], "caution": "Some of these results are doubtful; see the notes after them.", "structure": {"origin_choice": 2, "cell": {"a": 5.746, "c": 12.481}, "sites": [["K", "4a", 0, 0.25, 0.125], ["I", "4b", 0, 0.25, 0.625], ["O", "16f", 0.1334, 0.0314, 0.7046]], "relaxed_in": "r²SCAN", "starting_structure": "a calculated one from the Materials Project"}, "values": {"net_doping_per_cm3": [1e+18, 1e+19, 1e+20, 1e+21], "seebeck_coefficient_microvolt_per_K": {"300 K": [850, 652, 453, 254], "600 K": [903, 705, 506, 308], "900 K": [938, 740, 541, 343]}, "seebeck_coefficient_with_scattering_by_density_of_states_microvolt_per_K": {"300 K": [836, 638, 440, 245], "600 K": [902, 704, 506, 309], "900 K": [944, 746, 548, 350]}, "seebeck_coefficient_by_axis_microvolt_per_K": {"a": {"300 K": [848, 650, 452, 252], "600 K": [889, 690, 492, 293], "900 K": [914, 716, 517, 318]}, "c": {"300 K": [854, 656, 458, 260], "600 K": [936, 738, 540, 343], "900 K": [980, 782, 584, 386]}}, "conductivity_over_relaxation_time_1e18_per_ohm_m_s": {"300 K": [0.002, 0.02, 0.2, 2.0], "600 K": [0.0015, 0.015, 0.15, 1.5], "900 K": [0.0013, 0.013, 0.13, 1.3]}, "conductivity_over_relaxation_time_by_axis_1e18_per_ohm_m_s": {"a": {"300 K": [0.0023, 0.022, 0.22, 2.2], "600 K": [0.0016, 0.016, 0.16, 1.6], "900 K": [0.0012, 0.012, 0.12, 1.2]}, "c": {"300 K": [0.0016, 0.016, 0.16, 1.5], "600 K": [0.0014, 0.014, 0.14, 1.4], "900 K": [0.0014, 0.014, 0.14, 1.4]}}, "fermi_level_below_the_valence_band_top_eV": {"300 K": [-0.21, -0.15, -0.09, -0.02], "600 K": [-0.45, -0.33, -0.22, -0.09], "900 K": [-0.71, -0.54, -0.36, -0.18]}, "conductivity_mass_in_electron_masses": {"300 K": [14, 14, 14, 14], "600 K": [18, 18, 18, 19], "900 K": [22, 22, 22, 22]}, "seebeck_mass_in_electron_masses": {"300 K": [16, 16, 16, 15], "600 K": [12, 12, 12, 12], "900 K": [10, 10, 10, 10]}, "highest_power_factor_over_relaxation_time_1e10_W_per_m_K2_s": {"300 K": 13, "600 K": 14, "900 K": 15}, "doping_at_that_power_factor_per_cm3": {"300 K": 1e+21, "600 K": 1e+21, "900 K": 1e+21}, "seebeck_coefficient_at_that_power_factor_microvolt_per_K": {"300 K": 254, "600 K": 308, "900 K": 343}, "gap_of_these_bands_eV": 4.45}, "ground_state": {"method": "r²SCAN", "program": "dft", "energy_above_hull_meV_per_atom": 78, "magnetic_order": "none"}, "notes_on_the_results": {"notes": ["The holes are so heavy that they may hop rather than move in bands, which the calculation assumes.", "The bands are r²SCAN's, corrected by a fit to HSE06's own levels at 48 k-points. Near the edges the fit misses a point that is left out of it by about 5 meV, on average.", "The bands have a gap of 4.45 eV, against a gap of 3.15 eV in r²SCAN with spin–orbit coupling.", "Within 0.3 eV of their top, the valence bands have maxima at Γ (one valley), at Γ (one valley, 0.02 eV lower), at Γ (one valley, 0.11 eV lower), at a point near k = (0.31, 0.1, 0.79) (4 valleys, 0.12 eV lower) and further off at other points. Here k is in the reciprocal axes of the conventional cell. Valleys with a barrier of under 15 meV between them count as one.", "The highest power factor is sought among the dopings of 10¹⁷ to 10²¹ per cm³ that give the coefficient the carriers' own sign, and leave the Fermi level within 0.5 eV of the gap. At 300, 600 and 900 K it is still rising at one of those limits."]}, "run_times": {"this_property": ["r²SCAN+SOC single point with band energies, 4 runs (12 atoms, 4×4×4 k-mesh): from 8 s (bands at 3 k-points) to 14 s (bands at 5 k-points) on 16 vCPUs, summing to 46 s.", "Gaussian-process model of a hybrid's correction to the bands, 3 runs: 1 to 2 s each on 4 vCPUs (AMD EPYC), summing to 4 s.", "HSE06+SOC single point with band energies, 2 runs (12 atoms, 16 k-points, light settings): 49 s (bands at 19 k-points) and 76 s (bands at 24 k-points) on 16 vCPUs.", "BoltzTraP2, band interpolation and Boltzmann transport (12 atoms, 14 bands, 61 irreducible k-points): 6 s on 4 vCPUs (AMD EPYC).", "BoltzTraP2, band interpolation and search for valleys (12 atoms, 14 bands, 61 irreducible k-points): 2 s on 4 vCPUs (AMD EPYC).", "Together these used 46 vCPU-minutes."]}}